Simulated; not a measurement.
{"series": "Wet etching by HF, with 3 further water molecules: M(OH)₃–M′H₃", "what_changes": "the elements M and M′", "about": "These values are gathered from the members' own records, and the series may have further members that aren't given here. A pair of members is compared in the methods that have both. The methods disagree on it if two put it in opposite orders, each by more than any stated margin, and it's otherwise too close to tell if one is within that margin. Signs are counted likewise. A percentage is null where the mean size is within the margin. Agreement between methods doesn't show that they're right.", "quantities": [{"quantity": "the free-energy barrier at 25 °C, in kJ/mol, as the largest rise from the separate reactants, their complex or an intermediate", "methods_and_checks": ["Each cluster is a free molecule, whose name gives the bond that breaks after a dash, or as atoms 1 and 2 of its SMILES, and one step's rate isn't a film's etch rate. The functionals' values are def2-TZVPD single points by PySCF 2.15.1, in SMD water unless another continuum is named, on B3LYP-D4's structures, which a learned potential proposed, and with B3LYP-D4's vibrations. Any CCSD(T) is Psi4 1.11's DLPNO, with MP2's correction to the basis limit and ωB97M-V's solvation. The separate reactants are the cluster alone, and the etchant with its waters, each at 1 mol/L but for water, which is pure. Every method's barrier is along the path whose top is the lowest found by ωB97M-V, though it may start from a minimum beside that path, and every method's highest free energy is on that same path, which needn't be the lowest by the other methods. These calculations missed their check against measurements. ωB97M-V's barriers are 13 kJ/mol (17%) off on average for molecules in water, and order 49 of 53 clearly different pairs rightly, but its differences are about as far off as the measured ones are large. Against films' etch rates it's 27 kJ/mol (30%) off for Si, Ge and their compounds, and 44 (54%) too low for metals' oxides. It orders only 24 of 35 clear pairs of films rightly, and wrongly makes nitride faster than silica in dilute HF, and Ge slower than Si in H₂O₂."], "members": [{"member": "Si(OH)₃–SiH₃", "note": "Associative.", "ωB97M-V": 71.5, "PBE0-D3(BJ)": 73.0, "r²SCAN-D4": 67.6, "LC-ωPBE-D3(BJ)": 91.0, "CCSD(T)": 82.6, "ωB97M-V in C-PCM": 79.7}, {"member": "Si(OH)₃–GeH₃", "note": "Associative.", "ωB97M-V": 53.5, "PBE0-D3(BJ)": 55.2, "r²SCAN-D4": 47.4, "LC-ωPBE-D3(BJ)": 73.0, "ωB97M-V in C-PCM": 63.1}, {"member": "Ge(OH)₃–SiH₃", "note": "Associative.", "ωB97M-V": 170.5, "PBE0-D3(BJ)": 163.5, "r²SCAN-D4": 158.6, "LC-ωPBE-D3(BJ)": 182.0, "ωB97M-V in C-PCM": 183.4}, {"member": "Ge(OH)₃–GeH₃", "note": "Associative.", "ωB97M-V": 155.8, "PBE0-D3(BJ)": 151.9, "r²SCAN-D4": 145.8, "LC-ωPBE-D3(BJ)": 171.1, "ωB97M-V in C-PCM": 162.5}, {"member": "Si(OH)₃–SnH₃", "note": "Associative.", "ωB97M-V": 52.9, "PBE0-D3(BJ)": 55.1, "r²SCAN-D4": 49.2, "LC-ωPBE-D3(BJ)": 55.9, "ωB97M-V in C-PCM": 61.2}, {"member": "Ge(OH)₃–SnH₃", "note": "Associative. Its record lists a doubt.", "ωB97M-V": 135.0, "PBE0-D3(BJ)": 127.4, "r²SCAN-D4": 117.5, "LC-ωPBE-D3(BJ)": 144.6, "ωB97M-V in C-PCM": 132.6}], "agreement": {"margin": 4.0, "all methods": {"on_each_member's_sign": {"agree": 6, "disagree": 0}, "on_each_pair's_order": {"agree": 14, "disagree": 0, "too_close_to_tell": 1}}, "PBE0-D3(BJ) against ωB97M-V": {"on_each_member's_sign": {"agree": 6, "disagree": 0}, "on_each_pair's_order": {"agree": 14, "disagree": 0, "too_close_to_tell": 1}, "mean_difference": -2.18, "mean_absolute_difference_as_percent_of_the_mean_size": 3.7, "mean_absolute_difference_in_changes_between_members_as_percent_of_their_mean_size": 8.4}, "r²SCAN-D4 against ωB97M-V": {"on_each_member's_sign": {"agree": 6, "disagree": 0}, "on_each_pair's_order": {"agree": 14, "disagree": 0, "too_close_to_tell": 1}, "mean_difference": -8.85, "mean_absolute_difference_as_percent_of_the_mean_size": 8.3, "mean_absolute_difference_in_changes_between_members_as_percent_of_their_mean_size": 10.1}, "LC-ωPBE-D3(BJ) against ωB97M-V": {"on_each_member's_sign": {"agree": 6, "disagree": 0}, "on_each_pair's_order": {"agree": 14, "disagree": 0, "too_close_to_tell": 1}, "mean_difference": 13.1, "mean_absolute_difference_as_percent_of_the_mean_size": 12.3, "mean_absolute_difference_in_changes_between_members_as_percent_of_their_mean_size": 12.1}, "ωB97M-V in C-PCM against ωB97M-V": {"on_each_member's_sign": {"agree": 6, "disagree": 0}, "on_each_pair's_order": {"agree": 14, "disagree": 0, "too_close_to_tell": 1}, "mean_difference": 7.22, "mean_absolute_difference_as_percent_of_the_mean_size": 7.5, "mean_absolute_difference_in_changes_between_members_as_percent_of_their_mean_size": 8.9}}}, {"quantity": "the path's highest free energy above the separate reactants at 25 °C, in kJ/mol", "methods_and_checks": ["Each cluster is a free molecule, whose name gives the bond that breaks after a dash, or as atoms 1 and 2 of its SMILES, and one step's rate isn't a film's etch rate. The functionals' values are def2-TZVPD single points by PySCF 2.15.1, in SMD water unless another continuum is named, on B3LYP-D4's structures, which a learned potential proposed, and with B3LYP-D4's vibrations. Any CCSD(T) is Psi4 1.11's DLPNO, with MP2's correction to the basis limit and ωB97M-V's solvation. The separate reactants are the cluster alone, and the etchant with its waters, each at 1 mol/L but for water, which is pure. Every method's barrier is along the path whose top is the lowest found by ωB97M-V, though it may start from a minimum beside that path, and every method's highest free energy is on that same path, which needn't be the lowest by the other methods. These calculations missed their check against measurements. ωB97M-V's barriers are 13 kJ/mol (17%) off on average for molecules in water, and order 49 of 53 clearly different pairs rightly, but its differences are about as far off as the measured ones are large. Against films' etch rates it's 27 kJ/mol (30%) off for Si, Ge and their compounds, and 44 (54%) too low for metals' oxides. It orders only 24 of 35 clear pairs of films rightly, and wrongly makes nitride faster than silica in dilute HF, and Ge slower than Si in H₂O₂."], "members": [{"member": "Si(OH)₃–SiH₃", "ωB97M-V": 71.5, "PBE0-D3(BJ)": 73.0, "r²SCAN-D4": 67.6, "LC-ωPBE-D3(BJ)": 91.0, "CCSD(T)": 82.6, "ωB97M-V in C-PCM": 79.7}, {"member": "Si(OH)₃–GeH₃", "ωB97M-V": 53.5, "PBE0-D3(BJ)": 55.2, "r²SCAN-D4": 47.4, "LC-ωPBE-D3(BJ)": 73.0, "ωB97M-V in C-PCM": 63.1}, {"member": "Ge(OH)₃–SiH₃", "ωB97M-V": 170.5, "PBE0-D3(BJ)": 163.5, "r²SCAN-D4": 158.6, "LC-ωPBE-D3(BJ)": 182.0, "ωB97M-V in C-PCM": 183.4}, {"member": "Ge(OH)₃–GeH₃", "ωB97M-V": 155.8, "PBE0-D3(BJ)": 151.9, "r²SCAN-D4": 145.8, "LC-ωPBE-D3(BJ)": 171.1, "ωB97M-V in C-PCM": 162.5}, {"member": "Si(OH)₃–SnH₃", "ωB97M-V": 52.9, "PBE0-D3(BJ)": 55.1, "r²SCAN-D4": 49.2, "LC-ωPBE-D3(BJ)": 55.9, "ωB97M-V in C-PCM": 61.2}, {"member": "Ge(OH)₃–SnH₃", "ωB97M-V": 135.0, "PBE0-D3(BJ)": 127.4, "r²SCAN-D4": 117.5, "LC-ωPBE-D3(BJ)": 144.6, "ωB97M-V in C-PCM": 132.6}], "agreement": {"margin": 4.0, "all methods": {"on_each_member's_sign": {"agree": 6, "disagree": 0}, "on_each_pair's_order": {"agree": 14, "disagree": 0, "too_close_to_tell": 1}}, "PBE0-D3(BJ) against ωB97M-V": {"on_each_member's_sign": {"agree": 6, "disagree": 0}, "on_each_pair's_order": {"agree": 14, "disagree": 0, "too_close_to_tell": 1}, "mean_difference": -2.18, "mean_absolute_difference_as_percent_of_the_mean_size": 3.7, "mean_absolute_difference_in_changes_between_members_as_percent_of_their_mean_size": 8.4}, "r²SCAN-D4 against ωB97M-V": {"on_each_member's_sign": {"agree": 6, "disagree": 0}, "on_each_pair's_order": {"agree": 14, "disagree": 0, "too_close_to_tell": 1}, "mean_difference": -8.85, "mean_absolute_difference_as_percent_of_the_mean_size": 8.3, "mean_absolute_difference_in_changes_between_members_as_percent_of_their_mean_size": 10.1}, "LC-ωPBE-D3(BJ) against ωB97M-V": {"on_each_member's_sign": {"agree": 6, "disagree": 0}, "on_each_pair's_order": {"agree": 14, "disagree": 0, "too_close_to_tell": 1}, "mean_difference": 13.1, "mean_absolute_difference_as_percent_of_the_mean_size": 12.3, "mean_absolute_difference_in_changes_between_members_as_percent_of_their_mean_size": 12.1}, "ωB97M-V in C-PCM against ωB97M-V": {"on_each_member's_sign": {"agree": 6, "disagree": 0}, "on_each_pair's_order": {"agree": 14, "disagree": 0, "too_close_to_tell": 1}, "mean_difference": 7.22, "mean_absolute_difference_as_percent_of_the_mean_size": 7.5, "mean_absolute_difference_in_changes_between_members_as_percent_of_their_mean_size": 8.9}}}, {"quantity": "the free energy of the whole reaction with the neutral reagent, between separate molecules with no explicit water at 25 °C, in kJ/mol", "methods_and_checks": ["Each cluster is a free molecule, whose name gives the bond that breaks after a dash, or as atoms 1 and 2 of its SMILES, and one step's rate isn't a film's etch rate. The functionals' values are def2-TZVPD single points by PySCF 2.15.1, in SMD water unless another continuum is named, on B3LYP-D4's structures, which a learned potential proposed, and with B3LYP-D4's vibrations. Any CCSD(T) is Psi4 1.11's DLPNO, with MP2's correction to the basis limit and ωB97M-V's solvation. The separate reactants are the cluster alone, and the etchant with its waters, each at 1 mol/L but for water, which is pure.", "Against eight measured equilibria, ωB97M-V's net reactions are 28 kJ/mol (109%) too favourable for the four in which HF replaces a borate's OH, and 6 (47%) off on average for the rest.", "Against the NBS tables (Wagman et al., J. Phys. Chem. Ref. Data 11, Suppl. 2, 1982), ωB97M-V in SMD hydrates a lone HF 14 kJ/mol (43%) too weakly, and a water 4 kJ/mol (16%) too strongly, which by itself makes the side with HF too high."], "members": [{"member": "Si(OH)₃–SiH₃", "ωB97M-V": -163.8, "PBE0-D3(BJ)": -142.8, "r²SCAN-D4": -160.7, "LC-ωPBE-D3(BJ)": -148.9, "CCSD(T)": -160.9, "ωB97M-V in C-PCM": -165.5}, {"member": "Si(OH)₃–GeH₃", "ωB97M-V": -145.7, "PBE0-D3(BJ)": -129.1, "r²SCAN-D4": -145.1, "LC-ωPBE-D3(BJ)": -136.2, "CCSD(T)": -143.8, "ωB97M-V in C-PCM": -147.5}, {"member": "Ge(OH)₃–SiH₃", "ωB97M-V": -53.8, "PBE0-D3(BJ)": -39.1, "r²SCAN-D4": -53.0, "LC-ωPBE-D3(BJ)": -48.1, "CCSD(T)": -46.5, "ωB97M-V in C-PCM": -54.9}, {"member": "Ge(OH)₃–GeH₃", "ωB97M-V": -31.4, "PBE0-D3(BJ)": -20.1, "r²SCAN-D4": -33.6, "LC-ωPBE-D3(BJ)": -30.4, "CCSD(T)": -25.2, "ωB97M-V in C-PCM": -37.9}, {"member": "Si(OH)₃–SnH₃", "ωB97M-V": -141.9, "PBE0-D3(BJ)": -124.8, "r²SCAN-D4": -141.4, "LC-ωPBE-D3(BJ)": -133.3, "CCSD(T)": -139.6, "ωB97M-V in C-PCM": -143.4}, {"member": "Ge(OH)₃–SnH₃", "ωB97M-V": -19.3, "PBE0-D3(BJ)": -7.8, "r²SCAN-D4": -21.0, "LC-ωPBE-D3(BJ)": -19.7, "CCSD(T)": -11.5, "ωB97M-V in C-PCM": -28.1}], "agreement": {"margin": 4.0, "all methods": {"on_each_member's_sign": {"agree": 6, "disagree": 0}, "on_each_pair's_order": {"agree": 14, "disagree": 0, "too_close_to_tell": 1}}, "PBE0-D3(BJ) against ωB97M-V": {"on_each_member's_sign": {"agree": 6, "disagree": 0}, "on_each_pair's_order": {"agree": 14, "disagree": 0, "too_close_to_tell": 1}, "mean_difference": 15.4, "mean_absolute_difference_as_percent_of_the_mean_size": 16.6, "mean_absolute_difference_in_changes_between_members_as_percent_of_their_mean_size": 5.8}, "r²SCAN-D4 against ωB97M-V": {"on_each_member's_sign": {"agree": 6, "disagree": 0}, "on_each_pair's_order": {"agree": 14, "disagree": 0, "too_close_to_tell": 1}, "mean_difference": 0.183, "mean_absolute_difference_as_percent_of_the_mean_size": 1.6, "mean_absolute_difference_in_changes_between_members_as_percent_of_their_mean_size": 3.0}, "LC-ωPBE-D3(BJ) against ωB97M-V": {"on_each_member's_sign": {"agree": 6, "disagree": 0}, "on_each_pair's_order": {"agree": 14, "disagree": 0, "too_close_to_tell": 1}, "mean_difference": 6.55, "mean_absolute_difference_as_percent_of_the_mean_size": 7.2, "mean_absolute_difference_in_changes_between_members_as_percent_of_their_mean_size": 9.1}, "CCSD(T) against ωB97M-V": {"on_each_member's_sign": {"agree": 6, "disagree": 0}, "on_each_pair's_order": {"agree": 14, "disagree": 0, "too_close_to_tell": 1}, "mean_difference": 4.73, "mean_absolute_difference_as_percent_of_the_mean_size": 5.1, "mean_absolute_difference_in_changes_between_members_as_percent_of_their_mean_size": 4.1}, "ωB97M-V in C-PCM against ωB97M-V": {"on_each_member's_sign": {"agree": 6, "disagree": 0}, "on_each_pair's_order": {"agree": 14, "disagree": 0, "too_close_to_tell": 1}, "mean_difference": -3.57, "mean_absolute_difference_as_percent_of_the_mean_size": 3.8, "mean_absolute_difference_in_changes_between_members_as_percent_of_their_mean_size": 4.6}}}]}